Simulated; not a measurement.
{"formula": "ScVRh2Sb2", "space_group": "Pmn2_1", "property": "Bader charges", "method": {"name": "r²SCAN, with Bader's analysis of the density", "program": "our DFT code", "known_error": "In our tests on over 100 crystals, our DFT code's and VASP's mean charges of an element differed by 0.01 e in the median, and by about 0.3 e at most, in perchlorates, where our DFT code's match a calculation with all the electrons."}, "notes": ["Sites are numbered by element in the order of the structure's list, and are given only where an element's atoms differ by 0.05 e or more.", "A Bader charge is not an oxidation state: in a salt it's usually smaller, and in an alloy it also counts how the atoms share the space.", "Our own script averages the atoms' charges, and gives any maximum of the density on a bond between two like atoms of a non-metal or metalloid to those atoms.", "The values leave out spin–orbit coupling."], "caution": "The crystal's structure or ground state is in some doubt; see the notes after the results.", "values": {"mean_charges_e": {"Sc": 1.58, "V": 1.2, "Rh": -1.21, "Sb": -0.18}, "charges_of_unlike_sites_e": {"Rh1": -1.17, "Rh2": -1.25, "Sb1": -0.29, "Sb2": -0.08}, "mean_basin_volumes_Å3": {"Sc": 11.1, "V": 11.6, "Rh": 21.5, "Sb": 25.0}}, "structure": {"cell": {"a": 4.366, "b": 8.651, "c": 6.133}, "sites": [["Sc", "2a", 0, 0.125, 0], ["V", "2a", 0, 0.6221, 0.0225], ["Rh", "2a", 0, 0.3892, 0.2792], ["Rh", "2a", 0, 0.8536, 0.2402], ["Sb", "2a", 0, 0.1232, 0.4958], ["Sb", "2a", 0, 0.627, 0.5325]], "relaxed_in": "r²SCAN", "starting_structure": "a calculated one from the Open Quantum Materials Database"}, "ground_state": {"method": "r²SCAN", "program": "our DFT code", "energy_above_hull_meV_per_atom": 0, "magnetic_order": "none"}, "notes_on_the_results": {"notes": ["The remaining notes are on the crystal's structure and ground state.", "In r²SCAN, a gap as narrow as this crystal's is often half the real one, or less."]}, "run_times": {"this_property": ["Our DFT code, r²SCAN single point with Bader charges (12 atoms, 180 k-points): 46 s on 4 vCPUs (AMD EPYC)."]}}